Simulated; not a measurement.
{"formula": "Sb2Te2S", "space_group": "Pnma", "property": "refractive index and optical absorption", "method": {"name": "r²SCAN with spin–orbit coupling, by independent particles, with the shift that would give HSE06's gap without the coupling, and without excitons, local fields or phonons", "program": "dft", "known_error": "In our tests it missed 15 measured gaps of compounds of Tl, Pb or Bi by 0.4 eV on average, mostly too low, and eight refractive indices were 4% too high."}, "notes": ["Each transition is smeared by 0.1 eV, which limits how well an onset is placed.", "The remaining notes are on the crystal's structure and ground state.", "Without spin–orbit coupling, a narrow gap in r²SCAN+rVV10 of a compound of Sb, Te, Hg or Tl can be too wide as well as too narrow."], "caution": "The crystal's structure or ground state is in some doubt; see the notes after the results.", "structure": {"cell": {"a": 9.621, "b": 6.054, "c": 10.923}, "sites": [["Sb", "4c", 0.0629, 0.25, 0.2275], ["Sb", "4c", 0.174, 0.25, 0.5832], ["Te", "4c", 0.3692, 0.25, 0.0688], ["Te", "4c", 0.4574, 0.25, 0.6632], ["S", "4c", 0.2623, 0.25, 0.3717]], "relaxed_in": "r²SCAN+rVV10", "starting_structure": "a calculated one from the Alexandria database"}, "values": {"refractive_index_at_long_wavelengths": 6.97, "electronic_permittivity": 48.5, "refractive_index_at_589_nm": 3.65, "refractive_index_at_589_nm_by_polarisation": {"along a": 5.01, "along b": 1.94, "along c": 4.1}, "birefringence_at_long_wavelengths": 6.278, "birefringence_at_589_nm": 3.07, "abbe_number": null, "onset_of_direct_absorption_at_1_per_μm_eV": 0.43, "onset_above_band_gap_eV": 0.08, "onset_of_direct_absorption_at_10_per_μm_eV": 0.52, "direct_absorption_at_589_nm_per_μm": 62, "efficiency_of_an_ideal_solar_cell_0.5_μm_thick_by_direct_absorption_percent": 7.5}, "ground_state": {"method": "r²SCAN+rVV10", "program": "dft", "energy_above_hull_meV_per_atom": 69, "magnetic_order": "none"}, "notes_on_the_results": {"notes": ["Every transition is moved up by 0.08 eV, which without the coupling would make the least direct gap 0.44 eV, as in HSE06. The coupling leaves r²SCAN's least direct gap as it is. It narrows r²SCAN's band gap by 0.02 eV, and the same change turns the 0.38 eV in HSE06 into 0.36 eV.", "Some polarisation reaches 1 per μm at 0.43 eV, and at 0.56 eV all of them do, a spread of 0.12 eV. By axis, it is first reached at 0.44 eV along a, 0.43 eV along b and 0.56 eV along c.", "Up to 7 eV, the mean ε₂, smoothed by 0.1 eV, has peaks of 63 at 0.7 eV and 21 at 2.0 eV.", "Light of 589 nm lies above the direct gap, so the index there is the real part of a complex one, which we haven't tested and which can change fast with the wavelength. The mean index doesn't rise from 656 nm to 486, where it is 4.15 and 3.18, so it has no Abbe number.", "Sunlight (AM1.5G) offers 67.6 mA/cm² above the band gap of 0.36 eV, of which a film 500 nm thick on a mirror, with no reflection at its front, absorbs 66.8 by direct transitions. With only the radiative loss of a perfect absorber with that gap, a film's efficiency would be 7.5%.", "Without the coupling, by the same functional and shift, absorption would reach 1 per μm at 0.44 eV, which is 0.06 eV above its band gap of 0.38 eV; the spread between polarisations would be 0.15 eV; at 589 nm the absorption would be 57 per μm and the index 4.03; a film's efficiency would be 8.6%.", "The onsets share the error of HSE06's gap. In our tests on 27 semiconductors to which it gave under 1 eV, HSE06 missed the measured gap by 0.2 eV on average.", "The remaining notes are on the crystal's structure and ground state.", "Another structure of this formula, one built by analogy with a form of Sb₂Te₂Se, in space group R-3m, whose strongest bonds, judged by their lengths, form layers, lies 67 meV per atom below the crystal.", "The ground state's band edges weren't searched for again with spin–orbit coupling, so its gap with that may be too wide."]}, "run_times": {"this_property": ["r²SCAN single point, 2 runs (20 atoms): 18 s (16 k-points) and 27 s (60 k-points) on 4 vCPUs (AMD EPYC).", "r²SCAN single point with band energies, 6 runs (20 atoms, 54 k-points): from 12 s (bands at 30 k-points) to 26 s (bands at 70 k-points) on 16 vCPUs (AMD EPYC), summing to 96 s.", "HSE06 single point with band energies, 7 runs (20 atoms, 45 k-points): from 48 s (bands at 7 k-points) to 60 s (bands at 10 k-points) on 32 vCPUs (AMD EPYC), summing to 6.4 min.", "r²SCAN+SOC single point with band energies (20 atoms, 24 k-points, with a search for the band edges over many further k-points): 40 s on 16 vCPUs (AMD EPYC).", "r²SCAN+SOC ground state and band symmetries (20 atoms, 4×4×4 k-mesh): 6.8 min on 16 vCPUs (AMD EPYC).", "r²SCAN+SOC single point with independent-particle optics (20 atoms, 72 k-points, 576-point k-mesh for the optics, 492 bands): 13 min on 16 vCPUs (AMD EPYC).", "r²SCAN single point with independent-particle optics (20 atoms, 72 k-points, 576-point k-mesh for the optics, 246 bands): 1.8 min on 16 vCPUs (AMD EPYC).", "r²SCAN single point with independent-particle optics (20 atoms, 54 k-points, 246 bands, k·p interpolation between the k-points): 3.2 min on 4 vCPUs (AMD EPYC).", "Together these used 10 vCPU-hours."]}}